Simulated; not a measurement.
{"formula": "ScVAs", "space_group": "Pnma", "property": "magnetic ground state among collinear orders", "method": {"name": "r²SCAN", "program": "dft", "known_error": "On metals of V to Ni other than oxides and halides in our tests, it told rightly whether a magnet has a net moment or is an antiferromagnet in 82 of 96, made strong magnets' net moments 14% too large on average, and gave moments to 13 of 22 that have no magnetic order. Its competing phases and elements may have used any of our builds. Put on one zero, their energies agreed within 0.13 meV per atom in nine of ten, but about one magnetic run in fifty ended in another state."}, "notes": ["The moments are spins alone, and a site's is that within a sphere whose radius is about 0.4 of its atom's shortest bond.", "Plain r²SCAN's moments in the antiferromagnetic metals that we tested were about right where the measured ones are large, but 1 to 2 μB too high where those are about 2 μB or less. Plain r²SCAN also gives moments, small or large, to many metals that have no magnetic order."], "caution": "Some of these results are doubtful; see the notes after them.", "values": {"magnetic_order": "antiferromagnetic", "kind_of_order_is_decided_in_this_method": true, "net_moment_μB_per_formula_unit": 0.0, "site_moments_μB": {"Sc": [0.05, -0.05], "V": [1.01, -1.01]}, "list_of_orders": [{"order": "the ground state's order (spins opposed in all of the V–V pairs at 2.54 Å, none at 4.68 Å and none at 5.91 Å)", "energy_meV_per_magnetic_atom": -14.4}, {"order": "spins opposed in all of the V–V pairs at 2.54 Å, half at 4.68 Å and half at 5.91 Å (0.8 μB on V)", "energy_meV_per_magnetic_atom": -8.6}, {"order": "spins opposed in all of the V–V pairs at 2.54 Å, all at 4.68 Å and all at 5.91 Å (0.7 μB on V)", "energy_meV_per_magnetic_atom": -7.3}, {"order": "spins opposed in half of the V–V pairs at 2.54 Å, none at 4.68 Å and all at 5.91 Å (0.4 μB on V)", "energy_meV_per_magnetic_atom": -3.9}, {"order": "no moments", "energy_meV_per_magnetic_atom": 0}]}, "structure": {"cell": {"a": 6.776, "b": 3.641, "c": 8.076}, "sites": [["Sc", "4c", 0.0506, 0.25, 0.1631], ["V", "4c", 0.1189, 0.25, 0.5511], ["As", "4c", 0.2515, 0.25, 0.8577]], "relaxed_in": "r²SCAN", "starting_structure": "a calculated one from the Alexandria database"}, "ground_state": {"method": "r²SCAN", "program": "dft", "energy_above_hull_meV_per_atom": 75}, "notes_on_the_results": {"notes": ["By their coarse meshes of k-points, the list's energies can be several meV off.", "Spins are opposed in all of the V–V pairs at 2.57 Å and in none at 3.64 Å. The spins form alternating (010) layers, 1.8 Å apart. Only some starts reach its moments, and DFT often gives such a metal moments that the real one lacks, so this one's may not be real.", "This is the lowest state found from 15 collinear starts. The list's distances and energies, per V, are from rougher runs with fewer k-points, on the structure relaxed from parallel spins. With the two compared states relaxed and with the full k-points, this state lies 19.1 meV per V below the state without moments. The list leaves out further states, from −3.2 up."]}}